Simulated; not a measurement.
{"formula": "CoGaV3Se8", "space_group": "R3m", "property": "band gap and magnetic moments under pressure", "method": {"name": "r²SCAN, from cells of slightly less and more volume with the shape and atoms relaxed, at 0 K", "program": "dft", "known_error": "In our tests of r²SCAN on nine mostly stiff crystals without moments, the gap's dE/d ln V was on average 1.0 eV from the measured one and its dE/dP 7 meV per GPa, though a soft crystal's error per GPa can be many times that, and those tests say nothing of a magnet's slopes."}, "notes": ["The remaining notes are on the crystal's structure and ground state.", "r²SCAN's large moments can open a gap in a chalcogenide or pnictide of Fe, Co or Ni that is really a metal, as FeSe is, though a real gap may also be over twice as wide.", "r²SCAN can choose the wrong magnetic order, or give one to a crystal that really has none."], "caution": "Some of these results are doubtful; see the notes after them.", "structure": {"cell": {"a": 7.258, "c": 17.55}, "sites": [["Co", "3a", 0, 0, 0], ["Ga", "3a", 0, 0, 0.4107], ["V", "9b", 0.1431, 0.8569, 0.8694], ["Se", "3a", 0, 0, 0.2708], ["Se", "3a", 0, 0, 0.7756], ["Se", "9b", 0.1492, 0.8508, 0.1143], ["Se", "9b", 0.1597, 0.8403, 0.6103]], "relaxed_in": "r²SCAN", "starting_structure": "a calculated one, made by putting other elements into a structure from the Materials Project or the Crystallography Open Database and relaxing it with the learned potential PET-OMat"}, "values": {"gap_slope_with_pressure_meV_per_GPa": 2.6, "gap_slope_with_log_volume_eV": -0.16, "least_direct_gap_slope_with_log_volume_eV": -0.12, "log_moment_slope_with_log_volume": 0.83, "hydrostatic_bulk_modulus_GPa": 60.6}, "ground_state": {"method": "r²SCAN", "program": "dft", "energy_above_hull_meV_per_atom": 0, "band_gap_eV": 0.66, "magnetic_order": "antiferromagnetic"}, "notes_on_the_results": {"notes": ["With 2% less and more volume (steps of 0.02 in ln V), and the shape and atoms relaxed, in the same magnetic order, the pressure changes by +1.27 and −1.15 GPa, which is a bulk modulus of 60.6 GPa. Each 1% of volume changes a by 0.32% and c by 0.37%.", "The r²SCAN gap changes by +3 meV when squeezed and by −4 meV when stretched, so dE/d ln V is −0.16 eV and dE/dP is 2.6 meV per GPa.", "The least direct gap changes by +2 meV when squeezed and by −3 meV when stretched, so its dE/d ln V is −0.12 eV and its dE/dP is 1.9 meV per GPa.", "The integral of the spin density's size, which is 0.66 μB per atom, changes by −1.68% when squeezed and by +1.64% when stretched, so d ln m/d ln V is 0.83.", "A slope of under 1 eV in the volume is within the method's error, so even its sign is unsure."]}, "run_times": {"this_property": ["r²SCAN relaxation in a fixed cell, 5 runs (26 atoms, 108 k-points, spin-polarised): from 55 s (1 step) to 2.5 min (5 steps) on 16 vCPUs (AMD EPYC), summing to 7.7 min.", "r²SCAN single point with band energies, 3 runs (26 atoms, 108 k-points, bands at 11 k-points, spin-polarised): 43 to 58 s each on 16 vCPUs (AMD EPYC), summing to 2.5 min.", "Together these used 2.7 vCPU-hours."]}}